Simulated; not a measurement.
{"formula": "TlPb2MnCl8", "space_group": "P2/m", "property": "electric field gradients and quadrupole couplings", "method": {"name": "r²SCAN+U+rVV10 (U = 1.7 eV on Mn)", "program": "dft", "known_error": "In our tests on 74 crystals, none a known magnet or with a U, 83 quadrupole couplings lay typically 10% from the measured ones, but small ones can be far off, and in four salts with nearly degenerate d orbitals Fe's Mössbauer splittings were mostly 1.6 to 3 times too large."}, "notes": ["The gradients are for atoms at rest. Vzz is the tensor's principal value of largest size. A coupling is the size of eQVzz/h, for the isotope's tabulated quadrupole moment Q (Stone, IAEA, INDC(NDS)-0833, 2021). A site's number counts its element's sites in the structure's order.", "Spin–orbit coupling is left out, which can move the gradients at and beside Tl and Pb. In our tests it moved some heavy elements' by next to nothing, and Bi's in Bi₂Se₃ by over half.", "We haven't compared a gradient at Tl and Pb with measurement, so the known error doesn't cover it.", "The gradients are those of the magnetic state, whose order, uneven filling of the orbitals or slight distortion can give a site a gradient or an asymmetry that the structure's symmetry forbids. Where it makes a site's atoms differ, the largest is given. An NQR line leaves out the hyperfine field of that order, which would split it.", "The remaining notes are on the crystal's structure and ground state.", "In our tests on five chlorides and bromides, the gap in r²SCAN with a U was up to 1.5 eV too narrow.", "r²SCAN+U+rVV10 can choose the wrong magnetic order, or give one to a crystal that really has none."], "caution": "Some of these results are doubtful; see the notes after them.", "structure": {"cell": {"a": 6.262, "b": 8.3, "c": 6.582, "beta": 90.28}, "sites": [["Tl", "1a", 0, 0, 0], ["Pb", "2l", 0.5, 0.2609, 0.5], ["Mn", "1b", 0, 0.5, 0], ["Cl", "2m", 0.2477, 0, 0.6481], ["Cl", "2n", 0.2236, 0.5, 0.6781], ["Cl", "4o", 0.2338, 0.2746, 0.1408]], "relaxed_in": "r²SCAN+U+rVV10 (U = 1.7 eV on Mn)", "starting_structure": "a calculated one from the Alexandria database"}, "values": {"sites": {"Tl": {"Vzz_1e21_V_per_m2": 9.12, "asymmetry": 0.25}, "Pb": {"Vzz_1e21_V_per_m2": -3.71, "asymmetry": 0.62}, "Mn": {"Vzz_1e21_V_per_m2": -0.83, "asymmetry": 0.85, "isotope": "55Mn", "quadrupole_coupling_size_MHz": 6.64, "highest_NQR_line_MHz": 1.8}, "Cl1": {"Vzz_1e21_V_per_m2": 8.75, "asymmetry": 0.99, "isotope": "35Cl", "quadrupole_coupling_size_MHz": 17.3, "highest_NQR_line_MHz": 9.96}, "Cl2": {"Vzz_1e21_V_per_m2": 8.58, "asymmetry": 0.98, "isotope": "35Cl", "quadrupole_coupling_size_MHz": 16.9, "highest_NQR_line_MHz": 9.73}, "Cl3": {"Vzz_1e21_V_per_m2": -9.69, "asymmetry": 0.13, "Vzz_axis": "at 82° to its shortest bond (to Mn)", "isotope": "35Cl", "quadrupole_coupling_size_MHz": 19.1, "highest_NQR_line_MHz": 9.6}}}, "ground_state": {"method": "r²SCAN+U+rVV10", "program": "dft", "energy_above_hull_meV_per_atom": 102, "magnetic_order": "antiferromagnetic"}, "notes_on_the_results": {"notes": ["By Löwdin's projections, Cl1's p orbital along the axis of Vzz holds 1.69 electrons, and the two across it 1.86 each on average; Cl2's p orbital along the axis of Vzz holds 1.76 electrons, and the two across it 1.88 each on average; Cl3's p orbital along the axis of Vzz holds 1.94 electrons, and the two across it 1.78 each on average. These counts move charge from anions to cations, so they compare only between sites with like neighbours, and to about 0.03 electron. In our tests an imbalance of under 0.2 electron followed the gradient poorly.", "Where the asymmetry is near 1, Vzz's sign and axis say little.", "The remaining notes are on the crystal's structure and ground state.", "The electrons with a U may settle in several states, and this is the lowest that a search found in this cell."]}, "run_times": {"this_property": ["r²SCAN+U+rVV10 single point with electric field gradients, 2 runs (24 atoms, spin-polarised): 2.2 min (128 k-points) and 8.4 min (280 k-points) on 16 vCPUs (Intel Xeon).", "r²SCAN+U+rVV10 single point (24 atoms, 128 k-points, spin-polarised): 2.7 min on 16 vCPUs (Intel Xeon).", "Together these used 3.6 vCPU-hours."]}}